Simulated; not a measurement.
{"material": "ZrN on InP(001)", "family": "semiconductors under one contact", "design": {"semiconductor": "InP", "face": "(001)", "contact": "ZrN"}, "name": "ZrN on InP(001)", "semiconductor": "InP", "semiconductor_face": "(001)", "contact": "ZrN", "contact_structure": "rock salt", "contact_space_group": "Fm-3m", "spin": "none, so any magnetic order is left out", "terminating_element": null, "segregated_element": null, "method": "Periodic cells of alternating semiconductor and contact, each with two interfaces and its own orientation of the contact, which takes the strain. The learned potential PET-MAD chose each cell's endings and arrangement. Our DFT code then relaxed all but the semiconductor's middle in r²SCAN (PAW, 480 eV). A barrier joins r²SCAN's Fermi level to the bulk's HSE06 band edges through the electrostatic potential in that middle, with spin–orbit coupling in the valence edge. It and the interface energy are means of the cell's two interfaces. The interface energy is against the bulk semiconductor and the strained contact, whose strain energy is the learned potential's, at the chemical potentials given, which are in the middle of any range that is left free, and against the pure element for any added atoms. That with no reservoir has each cell at the potentials that favour it least, of those that the two crystals allow. A relaxation has settled once its forces are under 0.12 eV/Å and the next step promises under 0.03 eV, or once they are under 0.35 eV/Å and two steps have gained under 0.03 eV.", "check_against_measurements": {"summary": "The calculated electron barriers were compared with 84 published values, for cleanly laid metals and a few silicides on 16 semiconductors, and their difference between two semiconductors under one contact was 0.42 eV off (root mean square), or 0.38 eV without two partly finished cases. Diamond, SiC, GaN and ZnO were then set aside, as their barriers had been 0.6 to 1.2 eV off in separate checks of changing the contact, and on the other eleven it was 0.30 eV off, against 0.58 eV for predicting none, with barriers that were 0.16 eV too low on average, and nearly 0.4 eV on ZnS, ZnTe and CdTe. The difference between two contacts on one III–V crystal was worse than predicting none, and so was that between two nitrides or other such compounds on Si or Ge. On Ge, counting a later comparison, six of the seven contacts that were calculated under 0.35 eV measure 0.49 to 0.60. The ordered alloys, InAs, GaSb, AlSb, AlP, BP, BAs, BeTe, CdSe, the polar faces of CdS, compound contacts on any of these but Si and Ge, hole barriers, interface energies and the effect of changing the face are unchecked.", "properties": {"electron barrier": {"bar": "missed, with an error in a change of 0.42 eV, against a bar of 0.40 and 1.50 for predicting no change, once two partly finished cases are counted", "least_change_taken_as_resolved": "0.45 eV"}}, "failed": {"a barrier's change between two contacts on one III–V crystal": "an error in a change of 0.22 eV, against a bar of 0.40 and 0.17 for predicting no change", "a barrier's change between two nitrides or other such compounds on Si or Ge": "an error in a change of 0.36 eV, against a bar of 0.40 and 0.26 for predicting no change"}}, "notes": ["every interface is clean and at 0 K; the search lets the outer 3 to 4 Å of each crystal mix, which for a reactive metal can take up most or all of the contact, as that may be only 11 Å thick", "the search is short and can miss the lowest arrangement, and the barriers have no image lowering or band bending", "the k-mesh is shifted to leave out the zone's centre, so states at a band's very edge aren't sampled; a negative barrier means that the Fermi level lies in the band, and its size is rough", "VASP supplied the band edges' small steps from the k-mesh to the true extrema, and the spin–orbit shift"], "caution": "Some of these results are doubtful; see the notes after them.", "electron_barrier_eV": 0.37, "hole_barrier_eV": 0.96, "hse06_band_gap_eV": 1.34, "interface_energy_J_per_m2": 1.3, "interface_energy_with_no_reservoir_J_per_m2": 2.66, "values_are": "means over the cells", "cells_without_a_result": 0, "barrier_standard_error_eV": 0.44, "barrier_standard_error_is": "from these cells' scatter", "chemical_potentials_against_the_elements_eV": {"In": -0.38, "P": -0.38, "Zr": -1.94, "N": -1.94}, "cells": [{"contact_face": "(100)", "contact_strains_percent": [1.8, 1.8], "area_angstrom2": 87.1, "formula": "In41N44P46Zr48", "electron_barrier_eV": 0.82, "hole_barrier_eV": 0.52, "interface_energy_J_per_m2": 1.23, "rough_electron_barriers_at_the_semiconductors_upper_and_lower_faces_from_the_field_in_its_middle_eV": [0.91, 0.72], "k_mesh": [4, 4, 1], "largest_force_eV_per_angstrom": 0.113, "relaxation_settled": true, "thickest_mixed_layer_angstrom": 0.0, "contact_atoms": 92, "contact_atoms_over_3.6_angstrom_from_the_semiconductors": 58, "structure_from_the_learned_potential": {"lattice_angstrom": [[4.174, 8.349, 0.0], [-8.349, 4.174, 0.0], [-3.507, -0.001, 39.748]], "species": ["N", "N", "N", "Zr", "N", "N", "Zr", "N", "Zr", "Zr", "Zr", "Zr", "N", "N", "Zr", "Zr", "N", "N", "Zr", "N", "Zr", "N", "N", "Zr", "N", "Zr", "Zr", "Zr", "Zr", "Zr", "P", "P", "P", "P", "P", "P", "In", "In", "In", "In", "In", "P", "P", "P", "P", "P", "In", "In", "In", "In", "In", "P", "P", "P", "P", "P", "In", "In", "In", "In", "In", "P", "P", "P", "P", "P", "In", "In", "In", "In", "In", "P", "P", "P", "P", "P", "In", "In", "In", "In", "In", "P", "P", "P", "P", "P", "In", "In", "In", "In", "In", "P", "P", "P", "P", "P", "In", "In", "In", "In", "In", "P", "P", "P", "P", "P", "In", "In", "In", "In", "In", "In", "P", "P", "P", "P", "P", "Zr", "Zr", "Zr", "Zr", "Zr", "N", "N", "N", "N", "Zr", "Zr", "N", "Zr", "N", "Zr", "Zr", "N", "Zr", "Zr", "N", "Zr", "Zr", "Zr", "N", "N", "N", "Zr", "N", "N", "N", "N", "N", "N", "N", "N", "N", "N", "N", "Zr", "Zr", "Zr", "Zr", "Zr", "Zr", "Zr", "Zr", "N", "N", "N", "N", "N", "N", "N", "N", "Zr", "Zr", "Zr", "Zr", "Zr", "Zr", "Zr", "Zr"], "cartesian_positions_angstrom": [[-4.126, 4.266, -16.372], [1.054, 9.536, -16.369], [-2.033, 8.453, -16.356], [-1.001, 10.595, -16.48], [-3.115, 11.592, -16.364], [-0.983, 5.314, -16.335], [-3.119, 6.314, -16.445], [0.042, 2.185, -16.354], [3.16, 8.472, -16.447], [0.079, 7.403, -16.435], [-2.061, 3.246, -16.441], [-6.204, 5.313, -16.421], [-5.154, 7.36, -16.295], [2.134, 6.381, -16.271], [-4.173, 9.48, -16.35], [1.129, 4.258, -16.337], [-1.062, 10.577, -14.315], [-2.966, 6.326, -14.279], [-1.906, 8.435, -14.212], [3.045, 8.562, -14.268], [-1.086, 5.354, -14.176], [-6.176, 5.206, -14.206], [-2.065, 3.247, -14.182], [-2.993, 11.644, -14.126], [0.044, 7.477, -14.155], [1.017, 9.567, -14.09], [-0.098, 2.125, -14.086], [2.093, 6.617, -14.005], [-5.056, 7.112, -13.986], [-4.096, 4.152, -13.767], [-4.098, 9.426, -13.55], [1.107, 4.266, -13.4], [-4.065, 2.162, -11.754], [-4.169, 5.955, -11.723], [-4.203, 11.61, -11.641], [0.011, 1.313, -11.486], [1.603, 6.378, -10.501], [-1.88, 6.252, -10.471], [-2.061, 10.582, -10.346], [-6.19, 6.131, -10.214], [-2.108, 2.023, -10.17], [2.076, 4.228, -9.019], [-2.1, 8.374, -8.99], [-2.001, 4.216, -8.864], [2.001, 8.266, -8.754], [-6.211, 4.13, -8.655], [-0.095, 8.358, -7.365], [-4.068, 4.192, -7.327], [-4.198, 8.367, -7.503], [-0.04, -0.044, -7.336], [0.072, 4.182, -7.406], [-4.169, 2.084, -5.88], [-4.166, 6.318, -5.92], [-4.179, 10.38, -5.898], [0.004, 2.092, -5.909], [-0.01, 6.254, -5.897], [2.087, 6.262, -4.428], [-2.087, 2.087, -4.428], [-2.087, 6.262, -4.428], [-2.087, 10.436, -4.428], [-6.262, 6.262, -4.428], [2.087, 8.349, -2.952], [-2.087, 4.174, -2.952], [-2.087, 8.349, -2.952], [-6.262, 4.174, -2.952], [2.087, 4.174, -2.952], [-4.174, 8.349, -1.476], [0.0, 0.0, -1.476], [0.0, 4.174, -1.476], [0.0, 8.349, -1.476], [-4.174, 4.174, -1.476], [-4.174, 10.436, 0.0], [0.0, 2.087, 0.0], [0.0, 6.262, 0.0], [-4.174, 2.087, 0.0], [-4.174, 6.262, 0.0], [-2.087, 6.262, 1.476], [-2.087, 10.436, 1.476], [-6.262, 6.262, 1.476], [2.087, 6.262, 1.476], [-2.087, 2.087, 1.476], [-2.087, 8.349, 2.952], [-6.262, 4.174, 2.952], [2.087, 4.174, 2.952], [2.087, 8.349, 2.952], [-2.087, 4.174, 2.952], [0.0, 4.174, 4.428], [0.0, 8.349, 4.428], [-4.174, 4.174, 4.428], [-4.174, 8.349, 4.428], [0.0, 0.0, 4.428], [0.023, 6.26, 5.886], [-4.139, 2.079, 5.902], [-4.179, 6.27, 5.874], [-4.151, 10.433, 5.902], [-0.079, 2.086, 5.924], [-6.293, 6.331, 7.32], [2.11, 6.305, 7.387], [-2.139, 2.036, 7.521], [-2.086, 6.236, 7.341], [-2.042, 10.402, 7.378], [-6.22, 4.233, 8.71], [2.067, 4.218, 8.832], [-1.984, 8.279, 8.849], [-2.088, 4.203, 8.902], [2.019, 8.271, 9.016], [-4.138, 8.36, 10.23], [-8.256, 4.262, 10.251], [-4.213, 4.274, 10.335], [0.011, 4.413, 10.394], [0.006, 7.476, 10.588], [-1.002, 10.103, 11.274], [-3.581, 10.501, 11.601], [0.124, 2.155, 11.746], [-4.356, 6.398, 11.81], [1.781, 7.419, 13.5], [-3.471, 2.214, 13.593], [-6.449, 6.392, 13.79], [-1.092, 1.289, 14.042], [-4.429, 10.382, 14.142], [-3.518, 7.341, 14.176], [-0.545, 8.358, 14.185], [-1.429, 6.336, 14.248], [-5.553, 8.411, 14.25], [-7.538, 4.355, 14.28], [-2.485, 9.365, 14.316], [0.67, 5.229, 14.271], [-2.432, 4.412, 14.289], [-0.315, 3.354, 14.35], [-5.651, 3.331, 14.289], [-4.564, 5.263, 14.401], [1.78, 7.44, 16.424], [-3.446, 2.15, 16.445], [-1.341, 1.172, 16.372], [-7.655, 4.316, 16.498], [-5.57, 8.43, 16.521], [-0.345, 8.441, 16.4], [-0.296, 3.212, 16.531], [-2.445, 9.47, 16.524], [-1.378, 6.371, 16.544], [-4.503, 10.536, 16.415], [0.718, 5.325, 16.441], [-2.433, 4.284, 16.453], [-4.565, 5.336, 16.567], [-3.5, 7.375, 16.458], [-5.57, 3.222, 16.442], [-6.592, 6.376, 16.469], [-0.335, 3.237, 18.811], [-7.642, 4.28, 18.767], [-4.509, 5.318, 18.823], [-3.461, 2.188, 18.749], [1.752, 7.411, 18.734], [-5.556, 8.449, 18.798], [-2.424, 9.49, 18.786], [-1.378, 6.36, 18.822], [-0.322, 8.45, 18.737], [0.71, 5.331, 18.774], [-4.525, 10.545, 18.755], [-3.467, 7.403, 18.8], [-2.421, 4.268, 18.788], [-1.389, 1.144, 18.745], [-6.603, 6.37, 18.82], [-5.55, 3.221, 18.771], [-1.38, 1.145, 21.031], [-4.514, 10.541, 21.013], [-5.552, 3.231, 21.036], [-0.334, 8.454, 21.02], [0.708, 5.32, 21.084], [-6.595, 6.362, 21.056], [-3.463, 7.409, 21.052], [-2.414, 4.272, 21.097], [-1.373, 6.35, 21.098], [-0.344, 3.24, 21.09], [-5.565, 8.457, 21.067], [-4.49, 5.309, 21.085], [-3.458, 2.195, 21.055], [1.74, 7.408, 21.039], [-7.644, 4.276, 21.017], [-2.423, 9.498, 21.04]]}, "structure_relaxed_in_r2scan": {"lattice_angstrom": [[4.174, 8.349, 0.0], [-8.349, 4.174, 0.0], [-3.502, 0.02, 39.737]], "species": ["N", "N", "N", "Zr", "N", "N", "Zr", "N", "Zr", "Zr", "Zr", "Zr", "N", "N", "Zr", "Zr", "N", "N", "Zr", "N", "Zr", "N", "N", "Zr", "N", "Zr", "Zr", "Zr", "Zr", "Zr", "P", "P", "P", "P", "P", "P", "In", "In", "In", "In", "In", "P", "P", "P", "P", "P", "In", "In", "In", "In", "In", "P", "P", "P", "P", "P", "In", "In", "In", "In", "In", "P", "P", "P", "P", "P", "In", "In", "In", "In", "In", "P", "P", "P", "P", "P", "In", "In", "In", "In", "In", "P", "P", "P", "P", "P", "In", "In", "In", "In", "In", "P", "P", "P", "P", "P", "In", "In", "In", "In", "In", "P", "P", "P", "P", "P", "In", "In", "In", "In", "In", "In", "P", "P", "P", "P", "P", "Zr", "Zr", "Zr", "Zr", "Zr", "N", "N", "N", "N", "Zr", "Zr", "N", "Zr", "N", "Zr", "Zr", "N", "Zr", "Zr", "N", "Zr", "Zr", "Zr", "N", "N", "N", "Zr", "N", "N", "N", "N", "N", "N", "N", "N", "N", "N", "N", "Zr", "Zr", "Zr", "Zr", "Zr", "Zr", "Zr", "Zr", "N", "N", "N", "N", "N", "N", "N", "N", "Zr", "Zr", "Zr", "Zr", "Zr", "Zr", "Zr", "Zr"], "cartesian_positions_angstrom": [[-4.123, 4.256, -16.455], [1.062, 9.48, -16.4], [-2.023, 8.425, -16.383], [-0.99, 10.581, -16.494], [-3.105, 11.572, -16.404], [-0.989, 5.303, -16.376], [-3.158, 6.296, -16.459], [0.05, 2.161, -16.373], [3.175, 8.455, -16.466], [0.111, 7.352, -16.459], [-2.01, 3.209, -16.468], [-6.22, 5.332, -16.433], [-5.153, 7.332, -16.324], [2.129, 6.36, -16.336], [-4.214, 9.432, -16.383], [1.16, 4.199, -16.382], [-1.051, 10.573, -14.34], [-2.973, 6.271, -14.304], [-1.891, 8.42, -14.238], [3.06, 8.522, -14.289], [-1.067, 5.34, -14.212], [-6.143, 5.162, -14.23], [-2.085, 3.222, -14.208], [-3.013, 11.617, -14.131], [0.04, 7.434, -14.189], [1.02, 9.532, -14.1], [-0.111, 2.096, -14.09], [2.077, 6.585, -14.085], [-5.019, 7.036, -13.97], [-4.081, 4.088, -13.715], [-4.115, 9.39, -13.639], [1.124, 4.23, -13.504], [-4.09, 2.113, -11.776], [-4.166, 5.894, -11.713], [-4.184, 11.65, -11.647], [-0.025, 1.335, -11.494], [1.641, 6.436, -10.506], [-1.854, 6.266, -10.494], [-2.077, 10.596, -10.331], [-6.208, 6.146, -10.197], [-2.141, 2.059, -10.147], [2.075, 4.256, -9.041], [-2.123, 8.383, -8.999], [-2.011, 4.245, -8.862], [2.003, 8.298, -8.746], [-6.205, 4.146, -8.651], [-0.11, 8.37, -7.367], [-4.065, 4.205, -7.316], [-4.207, 8.372, -7.496], [-0.035, -0.034, -7.324], [0.074, 4.188, -7.412], [-4.171, 2.095, -5.885], [-4.169, 6.327, -5.92], [-4.18, 10.388, -5.902], [0.005, 2.103, -5.916], [-0.009, 6.265, -5.908], [2.087, 6.262, -4.428], [-2.087, 2.087, -4.428], [-2.087, 6.262, -4.428], [-2.087, 10.436, -4.428], [-6.262, 6.262, -4.428], [2.087, 8.349, -2.952], [-2.087, 4.174, -2.952], [-2.087, 8.349, -2.952], [-6.262, 4.174, -2.952], [2.087, 4.174, -2.952], [-4.174, 8.349, -1.476], [0.0, 0.0, -1.476], [0.0, 4.174, -1.476], [0.0, 8.349, -1.476], [-4.174, 4.174, -1.476], [-4.174, 10.436, 0.0], [0.0, 2.087, 0.0], [0.0, 6.262, 0.0], [-4.174, 2.087, 0.0], [-4.174, 6.262, 0.0], [-2.087, 6.262, 1.476], [-2.087, 10.436, 1.476], [-6.262, 6.262, 1.476], [2.087, 6.262, 1.476], [-2.087, 2.087, 1.476], [-2.087, 8.349, 2.952], [-6.262, 4.174, 2.952], [2.087, 4.174, 2.952], [2.087, 8.349, 2.952], [-2.087, 4.174, 2.952], [0.0, 4.174, 4.428], [0.0, 8.349, 4.428], [-4.174, 4.174, 4.428], [-4.174, 8.349, 4.428], [0.0, 0.0, 4.428], [0.022, 6.263, 5.896], [-4.146, 2.079, 5.903], [-4.168, 6.272, 5.885], [-4.168, 10.435, 5.913], [-0.084, 2.086, 5.923], [-6.293, 6.334, 7.299], [2.101, 6.323, 7.402], [-2.145, 2.033, 7.512], [-2.075, 6.235, 7.356], [-2.055, 10.404, 7.362], [-6.226, 4.24, 8.695], [2.046, 4.212, 8.825], [-1.972, 8.299, 8.878], [-2.098, 4.19, 8.909], [1.974, 8.283, 9.051], [-4.165, 8.324, 10.199], [-8.265, 4.218, 10.208], [-4.234, 4.214, 10.332], [0.001, 4.356, 10.402], [-0.006, 7.369, 10.658], [-1.016, 10.022, 11.218], [-3.58, 10.467, 11.593], [0.165, 2.108, 11.728], [-4.335, 6.367, 11.812], [1.804, 7.424, 13.564], [-3.448, 2.206, 13.604], [-6.408, 6.403, 13.694], [-1.059, 1.312, 14.032], [-4.426, 10.344, 14.078], [-3.475, 7.312, 14.137], [-0.536, 8.358, 14.161], [-1.398, 6.328, 14.242], [-5.548, 8.392, 14.257], [-7.486, 4.4, 14.283], [-2.464, 9.387, 14.322], [0.65, 5.253, 14.289], [-2.417, 4.406, 14.285], [-0.28, 3.347, 14.337], [-5.625, 3.325, 14.285], [-4.567, 5.266, 14.396], [1.854, 7.446, 16.418], [-3.433, 2.12, 16.413], [-1.331, 1.165, 16.379], [-7.664, 4.296, 16.474], [-5.515, 8.423, 16.508], [-0.353, 8.441, 16.41], [-0.247, 3.149, 16.509], [-2.488, 9.47, 16.506], [-1.4, 6.413, 16.528], [-4.49, 10.524, 16.396], [0.718, 5.316, 16.448], [-2.423, 4.278, 16.443], [-4.596, 5.383, 16.551], [-3.47, 7.394, 16.443], [-5.551, 3.21, 16.443], [-6.589, 6.376, 16.5], [-0.331, 3.249, 18.778], [-7.624, 4.296, 18.754], [-4.498, 5.298, 18.803], [-3.453, 2.195, 18.742], [1.755, 7.397, 18.739], [-5.573, 8.443, 18.78], [-2.4, 9.496, 18.768], [-1.36, 6.349, 18.812], [-0.293, 8.434, 18.714], [0.665, 5.336, 18.729], [-4.537, 10.533, 18.745], [-3.44, 7.321, 18.765], [-2.409, 4.27, 18.75], [-1.428, 1.184, 18.699], [-6.578, 6.39, 18.81], [-5.459, 3.234, 18.741], [-1.376, 1.129, 20.996], [-4.513, 10.551, 20.996], [-5.549, 3.223, 20.986], [-0.31, 8.451, 20.981], [0.72, 5.33, 21.023], [-6.588, 6.34, 21.039], [-3.446, 7.42, 21.021], [-2.413, 4.25, 21.025], [-1.365, 6.372, 21.082], [-0.276, 3.226, 21.06], [-5.522, 8.493, 21.046], [-4.54, 5.306, 21.047], [-3.5, 2.184, 21.058], [1.803, 7.36, 21.016], [-7.614, 4.2, 20.978], [-2.469, 9.552, 21.014]]}}, {"contact_face": "(111)", "contact_strains_percent": [5.1, 1.1], "area_angstrom2": 87.1, "formula": "In40N45P46Zr54", "electron_barrier_eV": -0.07, "hole_barrier_eV": 1.41, "interface_energy_J_per_m2": 1.38, "rough_electron_barriers_at_the_semiconductors_upper_and_lower_faces_from_the_field_in_its_middle_eV": [0.01, -0.15], "k_mesh": [6, 2, 1], "largest_force_eV_per_angstrom": 0.063, "relaxation_settled": true, "thickest_mixed_layer_angstrom": 1.2, "contact_atoms": 99, "contact_atoms_over_3.6_angstrom_from_the_semiconductors": 71, "structure_from_the_learned_potential": {"lattice_angstrom": [[4.174, 4.174, 0.0], [-12.523, 8.349, 0.0], [-1.699, -1.587, 40.522]], "species": ["Zr", "Zr", "Zr", "Zr", "Zr", "Zr", "Zr", "Zr", "Zr", "N", "N", "N", "N", "N", "N", "N", "N", "N", "Zr", "Zr", "Zr", "Zr", "Zr", "Zr", "Zr", "Zr", "Zr", "P", "P", "P", "P", "P", "P", "In", "Zr", "In", "In", "In", "In", "P", "P", "P", "P", "P", "In", "In", "In", "In", "In", "P", "P", "P", "P", "P", "In", "In", "In", "In", "In", "P", "P", "P", "P", "P", "In", "In", "In", "In", "In", "P", "P", "P", "P", "P", "In", "In", "In", "In", "In", "P", "P", "P", "P", "P", "In", "In", "In", "In", "In", "P", "P", "P", "P", "P", "In", "In", "In", "In", "In", "P", "P", "P", "P", "P", "In", "In", "In", "In", "In", "P", "P", "P", "P", "P", "Zr", "Zr", "Zr", "Zr", "Zr", "Zr", "Zr", "Zr", "N", "N", "N", "N", "N", "N", "N", "N", "N", "Zr", "Zr", "Zr", "Zr", "Zr", "Zr", "Zr", "Zr", "Zr", "N", "N", "N", "N", "N", "N", "N", "N", "N", "Zr", "Zr", "Zr", "Zr", "Zr", "Zr", "Zr", "Zr", "Zr", "N", "N", "N", "N", "N", "N", "N", "N", "N", "Zr", "Zr", "Zr", "Zr", "Zr", "Zr", "Zr", "Zr", "Zr", "N", "N", "N", "N", "N", "N", "N", "N", "N"], "cartesian_positions_angstrom": [[-2.682, 4.666, -16.5], [0.577, 5.597, -16.499], [-5.024, 6.986, -16.49], [2.847, 3.254, -16.484], [-10.619, 8.337, -16.485], [-0.362, 2.322, -16.484], [-7.354, 9.26, -16.477], [-8.302, 6.049, -16.474], [-1.778, 7.91, -16.459], [-7.851, 11.094, -15.234], [-4.054, 3.26, -15.2], [-0.781, 4.224, -15.196], [1.475, 1.856, -15.197], [2.43, 5.105, -15.189], [-3.173, 6.525, -15.178], [-8.76, 7.872, -15.171], [-6.439, 5.616, -15.165], [-5.499, 8.848, -15.15], [-9.238, 9.707, -13.993], [-4.516, 5.143, -13.973], [-2.188, 2.837, -13.964], [-1.276, 6.023, -13.942], [0.979, 3.743, -13.934], [-6.861, 7.377, -13.934], [-3.706, 8.396, -13.917], [0.098, 0.436, -13.916], [-6.024, 10.704, -13.908], [0.75, 5.739, -12.216], [-2.869, 4.715, -12.145], [-4.888, 7.017, -12.125], [-8.349, 6.337, -11.999], [-8.185, 11.005, -11.988], [-0.075, 2.127, -11.932], [-2.175, 7.397, -11.439], [-0.801, 4.361, -10.957], [-10.312, 10.387, -10.595], [-6.227, 10.534, -10.425], [-6.445, 6.509, -10.222], [-2.18, 1.903, -9.963], [-6.286, 4.241, -9.055], [-10.381, 8.422, -8.953], [2.067, 3.901, -8.8], [-6.33, 8.568, -8.829], [-2.077, 4.172, -8.738], [0.066, -0.026, -7.426], [-4.168, 8.369, -7.459], [-8.391, 8.402, -7.334], [-0.016, 4.093, -7.253], [-4.265, 4.186, -7.426], [0.004, 1.999, -5.881], [-8.34, 6.263, -5.945], [-8.344, 10.469, -5.893], [-0.008, 6.271, -5.939], [-4.181, 6.283, -5.966], [-6.262, 10.436, -4.428], [-2.087, 6.262, -4.428], [-6.262, 6.262, -4.428], [2.087, 2.087, -4.428], [-2.087, 2.087, -4.428], [-10.436, 8.349, -2.952], [-6.262, 4.174, -2.952], [-6.262, 8.349, -2.952], [2.087, 4.174, -2.952], [-2.087, 4.174, -2.952], [-4.174, 8.349, -1.476], [0.0, 4.174, -1.476], [-4.174, 4.174, -1.476], [-8.349, 8.349, -1.476], [0.0, 0.0, -1.476], [-8.349, 6.262, 0.0], [0.0, 6.262, 0.0], [-4.174, 6.262, 0.0], [-8.349, 10.436, 0.0], [0.0, 2.087, 0.0], [-2.087, 6.262, 1.476], [2.087, 2.087, 1.476], [-2.087, 2.087, 1.476], [-6.262, 6.262, 1.476], [-6.262, 10.436, 1.476], [-6.262, 4.174, 2.952], [2.087, 4.174, 2.952], [-2.087, 4.174, 2.952], [-6.262, 8.349, 2.952], [-10.436, 8.349, 2.952], [0.0, 4.174, 4.428], [-8.349, 8.349, 4.428], [0.0, 0.0, 4.428], [-4.174, 4.174, 4.428], [-4.174, 8.349, 4.428], [-0.012, 6.262, 5.904], [-8.309, 10.433, 5.924], [0.017, 2.076, 5.916], [-4.189, 6.272, 5.915], [-8.373, 6.261, 5.934], [2.121, 2.037, 7.352], [-6.278, 6.294, 7.377], [-6.26, 10.416, 7.451], [-2.095, 2.076, 7.338], [-2.099, 6.308, 7.365], [-2.113, 4.18, 8.79], [2.064, 4.138, 8.802], [-2.1, 8.39, 8.861], [-10.376, 8.356, 8.934], [-6.294, 8.321, 8.962], [-0.031, 0.036, 10.225], [-0.038, 4.188, 10.22], [-4.167, 4.194, 10.279], [-4.167, 8.422, 10.356], [-8.338, 8.245, 10.509], [0.014, 6.242, 11.756], [-0.346, 2.108, 11.759], [-3.691, 6.274, 11.817], [-8.071, 10.577, 11.831], [-8.225, 6.14, 12.084], [-0.244, 0.22, 13.669], [-1.708, 5.859, 13.684], [-2.502, 2.544, 13.682], [0.637, 3.551, 13.712], [-4.914, 5.022, 13.735], [-4.023, 8.144, 13.761], [-6.27, 10.434, 13.77], [-9.425, 9.54, 13.785], [-2.164, 7.711, 14.874], [-3.105, 4.422, 14.882], [-10.903, 8.102, 14.9], [2.531, 2.999, 14.897], [-5.319, 6.734, 14.944], [-7.698, 9.116, 14.955], [0.213, 5.383, 14.956], [-0.666, 2.115, 14.969], [-4.544, 9.875, 15.099], [-6.802, 5.371, 16.195], [-9.052, 7.624, 16.204], [-4.452, 3.048, 16.194], [2.078, 4.885, 16.208], [-5.926, 8.513, 16.232], [1.154, 1.622, 16.218], [-1.203, 3.986, 16.211], [-3.486, 6.276, 16.279], [-8.14, 10.958, 16.283], [-2.575, 2.577, 17.519], [0.672, 3.508, 17.523], [-4.903, 4.894, 17.537], [-1.624, 5.824, 17.55], [-7.248, 7.171, 17.559], [-3.988, 8.123, 17.551], [-9.527, 9.522, 17.547], [-6.3, 10.434, 17.555], [-0.254, 0.284, 17.556], [-2.107, 7.679, 18.834], [-3.035, 4.434, 18.832], [-8.621, 5.8, 18.835], [-5.361, 6.735, 18.842], [-10.924, 8.139, 18.842], [-7.693, 9.059, 18.843], [-0.711, 2.123, 18.829], [2.527, 3.044, 18.838], [0.215, 5.372, 18.826], [-4.412, 3.053, 20.13], [-1.167, 3.984, 20.126], [-6.746, 5.352, 20.14], [-3.49, 6.293, 20.135], [-9.072, 7.668, 20.14], [-5.822, 8.596, 20.144], [1.144, 1.659, 20.13], [-8.137, 10.926, 20.137], [2.076, 4.912, 20.125], [-3.955, 8.149, 21.444], [-4.877, 4.911, 21.437], [-6.28, 10.461, 21.433], [-7.207, 7.215, 21.436], [-0.244, 0.27, 21.425], [-9.526, 9.535, 21.426], [-2.553, 2.599, 21.43], [0.691, 3.525, 21.425], [-1.628, 5.844, 21.434], [-2.084, 7.701, 22.736], [-3.001, 4.47, 22.731], [-8.595, 5.827, 22.731], [-5.335, 6.771, 22.739], [-10.913, 8.145, 22.73], [-7.676, 9.068, 22.73], [-0.692, 2.134, 22.719], [2.542, 3.05, 22.723], [0.248, 5.39, 22.718]]}, "structure_relaxed_in_r2scan": {"lattice_angstrom": [[4.174, 4.174, 0.0], [-12.523, 8.349, 0.0], [-1.684, -1.622, 40.509]], "species": ["Zr", "Zr", "Zr", "Zr", "Zr", "Zr", "Zr", "Zr", "Zr", "N", "N", "N", "N", "N", "N", "N", "N", "N", "Zr", "Zr", "Zr", "Zr", "Zr", "Zr", "Zr", "Zr", "Zr", "P", "P", "P", "P", "P", "P", "In", "Zr", "In", "In", "In", "In", "P", "P", "P", "P", "P", "In", "In", "In", "In", "In", "P", "P", "P", "P", "P", "In", "In", "In", "In", "In", "P", "P", "P", "P", "P", "In", "In", "In", "In", "In", "P", "P", "P", "P", "P", "In", "In", "In", "In", "In", "P", "P", "P", "P", "P", "In", "In", "In", "In", "In", "P", "P", "P", "P", "P", "In", "In", "In", "In", "In", "P", "P", "P", "P", "P", "In", "In", "In", "In", "In", "P", "P", "P", "P", "P", "Zr", "Zr", "Zr", "Zr", "Zr", "Zr", "Zr", "Zr", "N", "N", "N", "N", "N", "N", "N", "N", "N", "Zr", "Zr", "Zr", "Zr", "Zr", "Zr", "Zr", "Zr", "Zr", "N", "N", "N", "N", "N", "N", "N", "N", "N", "Zr", "Zr", "Zr", "Zr", "Zr", "Zr", "Zr", "Zr", "Zr", "N", "N", "N", "N", "N", "N", "N", "N", "N", "Zr", "Zr", "Zr", "Zr", "Zr", "Zr", "Zr", "Zr", "Zr", "N", "N", "N", "N", "N", "N", "N", "N", "N"], "cartesian_positions_angstrom": [[-2.734, 4.669, -16.485], [0.53, 5.594, -16.495], [-5.058, 7.004, -16.474], [2.807, 3.25, -16.454], [-10.647, 8.358, -16.468], [-0.417, 2.33, -16.453], [-7.382, 9.265, -16.444], [-8.344, 6.057, -16.451], [-1.827, 7.91, -16.433], [-7.887, 11.108, -15.246], [-4.107, 3.268, -15.234], [-0.831, 4.227, -15.253], [1.421, 1.846, -15.235], [2.358, 5.094, -15.242], [-3.192, 6.532, -15.218], [-8.835, 7.879, -15.204], [-6.485, 5.619, -15.202], [-5.526, 8.874, -15.188], [-9.299, 9.696, -13.944], [-4.575, 5.181, -13.997], [-2.248, 2.832, -14.003], [-1.305, 6.0, -13.953], [0.952, 3.716, -13.958], [-6.897, 7.426, -13.968], [-3.746, 8.423, -13.936], [0.018, 0.434, -13.922], [-6.086, 10.695, -13.896], [0.739, 5.713, -12.225], [-2.888, 4.692, -12.207], [-4.965, 7.014, -12.172], [-8.326, 6.258, -12.046], [-8.21, 10.994, -12.001], [-0.024, 2.095, -11.923], [-2.147, 7.501, -11.474], [-0.836, 4.332, -11.025], [-10.319, 10.387, -10.563], [-6.211, 10.527, -10.474], [-6.469, 6.519, -10.222], [-2.134, 1.882, -10.023], [-6.269, 4.248, -9.039], [-10.362, 8.39, -8.932], [2.084, 3.925, -8.762], [-6.311, 8.574, -8.814], [-2.04, 4.171, -8.736], [0.08, -0.031, -7.423], [-4.15, 8.364, -7.458], [-8.372, 8.395, -7.334], [-0.008, 4.106, -7.238], [-4.223, 4.187, -7.447], [0.01, 1.997, -5.862], [-8.337, 6.259, -5.924], [-8.343, 10.461, -5.873], [-0.001, 6.29, -5.915], [-4.18, 6.276, -5.948], [-6.262, 10.436, -4.428], [-2.087, 6.262, -4.428], [-6.262, 6.262, -4.428], [2.087, 2.087, -4.428], [-2.087, 2.087, -4.428], [-10.436, 8.349, -2.952], [-6.262, 4.174, -2.952], [-6.262, 8.349, -2.952], [2.087, 4.174, -2.952], [-2.087, 4.174, -2.952], [-4.174, 8.349, -1.476], [0.0, 4.174, -1.476], [-4.174, 4.174, -1.476], [-8.349, 8.349, -1.476], [0.0, 0.0, -1.476], [-8.349, 6.262, 0.0], [0.0, 6.262, 0.0], [-4.174, 6.262, 0.0], [-8.349, 10.436, 0.0], [0.0, 2.087, 0.0], [-2.087, 6.262, 1.476], [2.087, 2.087, 1.476], [-2.087, 2.087, 1.476], [-6.262, 6.262, 1.476], [-6.262, 10.436, 1.476], [-6.262, 4.174, 2.952], [2.087, 4.174, 2.952], [-2.087, 4.174, 2.952], [-6.262, 8.349, 2.952], [-10.436, 8.349, 2.952], [0.0, 4.174, 4.428], [-8.349, 8.349, 4.428], [0.0, 0.0, 4.428], [-4.174, 4.174, 4.428], [-4.174, 8.349, 4.428], [-0.014, 6.262, 5.891], [-8.31, 10.431, 5.911], [0.019, 2.078, 5.901], [-4.208, 6.272, 5.909], [-8.388, 6.26, 5.934], [2.128, 2.04, 7.362], [-6.296, 6.302, 7.408], [-6.278, 10.406, 7.491], [-2.09, 2.075, 7.343], [-2.107, 6.282, 7.364], [-2.108, 4.17, 8.796], [2.072, 4.147, 8.794], [-2.097, 8.365, 8.84], [-10.401, 8.364, 8.928], [-6.355, 8.313, 9.008], [-0.043, 0.095, 10.266], [-0.022, 4.183, 10.249], [-4.169, 4.18, 10.306], [-4.169, 8.362, 10.34], [-8.438, 8.255, 10.628], [0.029, 6.228, 11.783], [-0.44, 2.163, 11.808], [-3.665, 6.234, 11.825], [-8.05, 10.644, 11.844], [-8.198, 6.042, 12.069], [-0.198, 0.238, 13.667], [-1.719, 5.887, 13.692], [-2.452, 2.582, 13.665], [0.716, 3.607, 13.67], [-4.919, 5.028, 13.733], [-3.996, 8.14, 13.759], [-6.271, 10.487, 13.753], [-9.411, 9.544, 13.752], [-2.148, 7.722, 14.901], [-3.073, 4.425, 14.9], [-10.894, 8.128, 14.941], [2.544, 3.033, 14.91], [-5.338, 6.743, 14.991], [-7.672, 9.132, 14.972], [0.23, 5.401, 14.953], [-0.643, 2.137, 14.97], [-4.511, 9.894, 15.102], [-6.768, 5.394, 16.164], [-9.025, 7.652, 16.154], [-4.45, 3.069, 16.14], [2.09, 4.898, 16.188], [-5.888, 8.549, 16.194], [1.182, 1.636, 16.16], [-1.191, 3.999, 16.186], [-3.467, 6.29, 16.22], [-8.13, 10.982, 16.222], [-2.571, 2.581, 17.498], [0.683, 3.514, 17.494], [-4.894, 4.892, 17.522], [-1.619, 5.829, 17.544], [-7.239, 7.195, 17.534], [-3.986, 8.122, 17.538], [-9.524, 9.535, 17.524], [-6.292, 10.448, 17.531], [-0.247, 0.292, 17.546], [-2.128, 7.666, 18.849], [-3.043, 4.422, 18.851], [-8.614, 5.809, 18.852], [-5.36, 6.732, 18.858], [-10.923, 8.123, 18.849], [-7.699, 9.062, 18.862], [-0.713, 2.114, 18.844], [2.515, 3.031, 18.854], [0.209, 5.366, 18.835], [-4.431, 3.045, 20.119], [-1.179, 3.968, 20.107], [-6.749, 5.347, 20.115], [-3.502, 6.296, 20.118], [-9.078, 7.673, 20.114], [-5.821, 8.594, 20.117], [1.141, 1.64, 20.12], [-8.148, 10.918, 20.13], [2.066, 4.908, 20.107], [-3.962, 8.152, 21.4], [-4.875, 4.922, 21.379], [-6.272, 10.46, 21.384], [-7.219, 7.213, 21.385], [-0.256, 0.263, 21.373], [-9.53, 9.525, 21.391], [-2.564, 2.582, 21.386], [0.684, 3.522, 21.376], [-1.641, 5.825, 21.378], [-2.103, 7.685, 22.724], [-3.025, 4.448, 22.718], [-8.616, 5.812, 22.727], [-5.35, 6.752, 22.728], [-10.933, 8.13, 22.722], [-7.692, 9.069, 22.72], [-0.716, 2.096, 22.708], [2.524, 3.031, 22.714], [0.228, 5.372, 22.705]]}}], "notes_on_the_results": {"notes": ["in cells 1 and 2 the two interfaces together are rich in the semiconductor's anions, as the search could choose among a face's endings and add atoms; a real contact with fewer to draw on could have another barrier", "at electron barriers under 0.09 eV the Fermi level is inside r²SCAN's own conduction band, whose electrons may hold the barrier up", "the search could add or remove atoms at the chemical potentials given, as if from a reservoir, and the interface energy includes what that gained; had the two crystals been their only source, with pure elements left over, the same cells would give 2.66 J/m², or less if those elements reacted in turn"]}, "run_times": ["structure search with the learned potential PET-MAD, 6 runs (102 to 234 atoms): 416 to 1,031 s each on 16 vCPUs (AMD EPYC, Intel Xeon).", "r²SCAN relaxation in our DFT code, 2 runs (179 to 185 atoms): 353 to 567 s each on 16 vCPUs (Intel Xeon).", "r²SCAN single point in our DFT code (179 atoms): 296 s on 60 vCPUs (AMD EPYC).", "r²SCAN single point in our DFT code (185 atoms): 246 s on 16 vCPUs (AMD EPYC)."]}